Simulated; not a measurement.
{"formula": "Sc4ZrAl2", "space_group": "R-3m", "property": "Bader charges", "method": {"name": "r²SCAN, with Bader's analysis of the density", "program": "our DFT code", "known_error": "In our tests on over 100 crystals, our DFT code's and VASP's mean charges of an element differed by 0.01 e in the median, and by about 0.3 e at most, in perchlorates, where our DFT code's match a calculation with all the electrons."}, "notes": ["Sites are numbered by element in the order of the structure's list, and are given only where an element's atoms differ by 0.05 e or more.", "A Bader charge is not an oxidation state: in a salt it's usually smaller, and in an alloy it also counts how the atoms share the space.", "Our own script averages the atoms' charges, and gives any maximum of the density on a bond between two like atoms of a non-metal or metalloid to those atoms.", "Electrons between the atoms, as in an electride, count as an atom's unless the density has a maximum there."], "caution": "The crystal's structure or ground state is in some doubt; see the notes after the results.", "values": {"mean_charges_e": {"Sc": 1.07, "Zr": 0.26, "Al": -2.27}, "charges_of_unlike_sites_e": {"Sc1": 0.97, "Sc2": 1.17}, "mean_basin_volumes_Å3": {"Sc": 15.4, "Zr": 22.7, "Al": 33.6}}, "structure": {"cell": {"a": 4.88, "c": 22.071}, "sites": [["Sc", "6c", 0, 0, 0.1353], ["Sc", "6c", 0, 0, 0.4085], ["Zr", "3a", 0, 0, 0], ["Al", "6c", 0, 0, 0.2709]], "relaxed_in": "r²SCAN", "starting_structure": "a calculated one from the Alexandria database"}, "ground_state": {"method": "r²SCAN", "program": "our DFT code", "energy_above_hull_meV_per_atom": 79, "magnetic_order": "antiferromagnetic", "kind_of_order_is_decided_in_this_method": false}, "notes_on_the_results": {"notes": ["The remaining notes are on the crystal's structure and ground state.", "The magnetic order is undecided, since the lowest states are too close to rank with confidence. Only some starts reach its moments, and DFT often gives such a metal moments that the real one lacks, so this one's may not be real."]}, "run_times": {"this_property": ["Our DFT code, r²SCAN single point with Bader charges (14 atoms, 392 k-points, spin-polarised): 33 s on 16 vCPUs (AMD EPYC)."]}}